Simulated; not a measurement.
{"formula": "Sc3Bi2Te", "space_group": "C2/m", "property": "Bader charges", "method": {"name": "r²SCAN+rVV10, with Bader's analysis of the density", "program": "our DFT code", "known_error": "In our tests on over 100 crystals, our DFT code's and VASP's mean charges of an element differed by 0.01 e in the median, and by about 0.3 e at most, in perchlorates, where our DFT code's match a calculation with all the electrons."}, "notes": ["A Bader charge is not an oxidation state: in a salt it's usually smaller, and in an alloy it also counts how the atoms share the space.", "Our own script averages the atoms' charges, and gives any maximum of the density on a bond between two like atoms of a non-metal or metalloid to those atoms.", "Electrons between the atoms, as in an electride, count as an atom's unless the density has a maximum there.", "The values leave out spin–orbit coupling."], "values": {"mean_charges_e": {"Sc": 1.55, "Bi": -1.6, "Te": -1.43}, "mean_basin_volumes_Å3": {"Sc": 12.7, "Bi": 40.3, "Te": 39.0}}, "structure": {"cell": {"a": 7.278, "b": 12.61, "c": 7.28, "beta": 109.48}, "sites": [["Sc", "4i", 0.2524, 0, 0.7517], ["Sc", "8j", 0.2502, 0.1658, 0.2478], ["Bi", "2a", 0, 0, 0], ["Bi", "2d", 0, 0.5, 0.5], ["Bi", "4g", 0, 0.3329, 0], ["Te", "4h", 0, 0.1666, 0.5]], "relaxed_in": "r²SCAN+rVV10", "starting_structure": "a calculated one from the Alexandria database"}, "ground_state": {"method": "r²SCAN+rVV10", "program": "our DFT code", "energy_above_hull_meV_per_atom": 17, "magnetic_order": "none"}, "run_times": {"this_property": ["Our DFT code, r²SCAN+rVV10 single point with Bader charges (12 atoms, 288 k-points): 19 s on 16 vCPUs (AMD EPYC)."]}}